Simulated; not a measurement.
{"formula": "AgAu4Zn2", "space_group": "I4/mmm", "property": "Mössbauer parameters", "of": {"nucleus": "197Au"}, "method": {"name": "r²SCAN", "program": "dft", "known_error": "Those of linear gold(I) were 11 to 38% too small, and those of square-planar gold(III) up to 1.9 mm/s off, most of all where the measured one is near zero."}, "notes": ["Spin–orbit coupling is left out, which can move the gradients at and beside Au. In our tests it moved some heavy elements' by next to nothing, and Bi's in Bi₂Se₃ by over half."], "structure": {"cell": {"a": 5.638, "c": 7.841}, "sites": [["Ag", "2a", 0, 0, 0], ["Au", "8f", 0.25, 0.25, 0.25], ["Zn", "4c", 0, 0.5, 0]], "relaxed_in": "r²SCAN", "starting_structure": "a calculated one from the Alexandria database"}, "values": {"sites": {"Au": {"isomer_shift_mm_per_s": null, "quadrupole_splitting_mm_per_s": 2.2, "Vzz_1e21_V_per_m2": 19.5, "asymmetry": 0.62, "Vzz_axis": "at 51° to its shortest bond (to Zn)"}}}, "ground_state": {"method": "r²SCAN", "program": "dft", "energy_above_hull_meV_per_atom": 61, "magnetic_order": "none"}, "notes_on_the_results": {"notes": ["The parameters are for atoms at rest. Velocities are for the γ ray of 77.3 keV. The splitting has the sign of eQVzz, for the ground level's tabulated quadrupole moment Q of +547 mb (Stone, IAEA, INDC(NDS)-0833, 2021).", "At Au the isomer shift comes out as +1.57 mm/s.", "By Löwdin's projections in the DFT code, Au's d orbitals hold 9.78 electrons, and dxy + dx²−y² − (dxz + dyz)/2 − dz² is −0.03, with z along the axis of Vzz. These counts move charge from anions to cations, so they compare only between sites with like neighbours, and to about 0.03 electron. A positive imbalance makes Vzz more positive, but uneven p orbitals, which aren't counted, often outweigh it.", "The isomer shift is against a source in Pt, from the density at the nucleus by a straight line that is fitted to the measured shifts of 12 sites. It misses those by nearly a fifth of their range, so the shift isn't given as a value."]}, "run_times": {"this_property": ["r²SCAN single point with electric field gradients (7 atoms, 15×15×15 k-mesh): 3.0 min on 4 vCPUs (Intel Xeon).", "r²SCAN single point with electric field gradients on a coarser k-mesh as a check (7 atoms, 1,536 k-points): 48 s on 4 vCPUs (Intel Xeon).", "r²SCAN single point (7 atoms, 9×9×9 k-mesh): 17 s on 4 vCPUs (AMD EPYC).", "Together these used 16 vCPU-minutes."]}}